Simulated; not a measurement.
{"what": "The passage of one Cd atom through monolayer 1T-PtS₂ with no defect.", "series": ["Metals through monolayer 1T-PtS₂ with no defect (the metal changes)", "Cd through openings in monolayer 1T-PtS₂ (the opening changes)", "Cd through sheets with no defect (the sheet changes)"], "method": "Plane-wave PAW DFT in our DFT code, with a smooth cutoff about 570 eV, Gaussian smearing of 0.01 eV, a dipole correction and a search for lower electronic states at each minimum and top. Structures, and every value that names no other method, are from r²SCAN+rVV10 on Γ alone, at its own lattice constant. The values of HSE06+rVV10, rev-vdW-DF2, RPBE are single points at those structures, and not their own minima or saddles. HSE06's rVV10 has our DFT code's own fitted damping. RPBE has no dispersion. VASP 6.6.1 repeated r²SCAN+rVV10's single points with its own PAW datasets, at 600 eV. Each value under energies includes the change that r²SCAN+rVV10 gave on a Γ-centred 3×3 k-mesh. The periodic cell is neutral, with one guest, and the sheet free-standing, with no substrate, metal film or field. Energies are static, with no zero-point or thermal terms, and with collinear spin and no spin–orbit coupling.", "search": "The learned potential PET-MAD-S 1.6 proposed the structures: it dropped the atom on up to ten spots of each face (or of one, where they're alike) and put it at 16 random places in the sheet, all within 2.4 Å of the cell's middle, and relaxed 14 ways through, of which 3 had their minima relaxed in DFT. The minima and tops given here were then relaxed in r²SCAN+rVV10, with every atom free and the cell fixed, the tops by a climbing elastic band. The atom was also dropped on any of the usual sites that those lacked in r²SCAN+rVV10 itself. The path is the lowest over all those hops, which may be joined through copies by symmetry. Hops that looked far lower than the highest weren't climbed. No path was tried on which the atom stays behind in place of one of the sheet's, so a lower route may exist.", "lab_check": "The barriers are unchecked, as we found no measured one for a metal's passage through a known opening. Against related measurements, mostly on supported sheets or bulk crystals, r²SCAN+rVV10 missed two of our marks. Taking a top under the free atom's energy plus 0.3 eV as passable, it gave 4 of 5 reported outcomes (3 of them inferred with DFT's help), but not the only one that was blocked, Au at bilayer silica. For K on graphene it gave a binding 46% (0.46 eV) stronger, and a height just over 7% lower, than those on graphite, against marks of 25% and 7%. It met our marks on 6 bond lengths in graphene's holes (1.2% off on average; 4 are EXAFS fits of N-doped carbon powders) and on adatoms' sites and magnetism (5 of 6 right, but not Co's site).", "known_errors": "The search can miss a lower path or minimum. A second one, with other random starts and twice the effort, moved 5 of 58 random cases' barriers by over 0.1 eV: one down by 0.4 eV (53%), and four up by 8 to 14%. Another learned potential led DFT to a barrier over 0.1 eV lower in 2 of 27 (by 4 to 5%), and to such a deeper minimum in 1 of 28 (by 7% of its binding). Cells about twice as large moved 10 barriers by 0.05 eV on average (1.5% of their mean, but 45% of the smallest), and their binding energies by up to 7%, though the cases that depend most on the k-mesh weren't among them. In 4 cases VASP, on the same structures, differed by up to 0.02 eV in the barrier (at most 8%) and up to 0.13 eV in the binding energy (29% of that one).", "definitions": "A minimum counts if the guest has pulled none of the sheet's atoms from its place, or else only where no other was found. A landing is the lowest such one that an atom dropped from that side relaxed into, which can lie within the sheet, or at which the proposed paths stopped at over 1.8 Å from the middle on that side, if the way from there has the same top. A barrier is the path's top over that landing, so it leaves out the energy to get away again afterwards. The binding energy is the free atom's and the empty sheet's, less that of the deepest minimum that counts, which needn't lie on the path. A height is over the sheet's middle plane, as that lies about the atom. The solid metal is hcp Cd.", "doubts": ["Some of these results are doubtful; see the notes after them."], "empty_sheet": {"cell": "Pt16S32", "unstrained_lattice_constant_A": 3.524, "faces_are_alike": true, "widest_straight_channel_radius_to_the_nuclei_A": 1.16, "cell_moment_muB": {"r²SCAN+rVV10": 0.0, "HSE06+rVV10": 0.0, "rev-vdW-DF2": 0.0, "RPBE": 0.0, "r²SCAN+rVV10 in VASP": 0.0}, "highest_filled_and_lowest_empty_level_from_the_upper_vacuum_eV": {"r²SCAN+rVV10": [-6.82, -4.58], "HSE06+rVV10": [-7.11, -4.36]}}, "free_atom_moment_muB": {"r²SCAN+rVV10": 0.0, "HSE06+rVV10": 0.0, "rev-vdW-DF2": 0.0, "RPBE": 0.0, "r²SCAN+rVV10 in VASP": 0.0}, "outcome": "The highest hop stays outside the sheet, on one face, so the crossing itself is easier than the barrier.", "energies": {"barrier_from_above_eV": {"r²SCAN+rVV10": 2.95, "HSE06+rVV10": 3.32, "rev-vdW-DF2": 2.93, "RPBE": 2.84, "r²SCAN+rVV10 in VASP": 2.95}, "binding_energy_eV": {"r²SCAN+rVV10": 0.31, "HSE06+rVV10": 0.22, "rev-vdW-DF2": 0.11, "RPBE": -0.38, "r²SCAN+rVV10 in VASP": 0.31}, "top_over_the_free_atom_eV": {"r²SCAN+rVV10": 2.64, "HSE06+rVV10": 3.1, "rev-vdW-DF2": 2.82, "RPBE": 3.22, "r²SCAN+rVV10 in VASP": 2.64}, "deepest_minimum_over_the_solid_metal_eV": {"r²SCAN+rVV10": 1.02}, "top_over_the_solid_metal_eV": {"r²SCAN+rVV10": 3.97}}, "agreement": {"barrier_from_above": "The 4 functionals span 0.48 eV (16% of r²SCAN+rVV10's value), and agree on the sign.", "binding_energy": "The 4 functionals span 0.69 eV (223% of r²SCAN+rVV10's value), and differ in sign.", "top_over_the_free_atom": "The 4 functionals span 0.58 eV (22% of r²SCAN+rVV10's value), and agree on the sign."}, "rates": {"about": "log₁₀ of the passages a second of an atom at the upper landing, by Arrhenius's law with an assumed, and not calculated, attempt frequency of 10¹³ per second. It leaves out getting away on the far side, and the atom's leaving by easier ways.", "at_100_C": {"r²SCAN+rVV10": -26.8, "HSE06+rVV10": -31.8, "rev-vdW-DF2": -26.6, "RPBE": -25.4, "spread_in_decades": 6.5}, "at_400_C": {"r²SCAN+rVV10": -9.1, "HSE06+rVV10": -11.9, "rev-vdW-DF2": -8.9, "RPBE": -8.3, "spread_in_decades": 3.6}}, "landing_from_above": {"height_A": 3.22, "nearest_neighbours_A": {"S": [2.86, 2.86, 2.86]}, "guest_hirshfeld_moment_muB": 0.0, "guest_bader_charge_e": 0.42, "largest_move_of_a_sheet_atom_A": 0.06, "cell_moment_muB": {"r²SCAN+rVV10": 0.0, "HSE06+rVV10": 0.0, "rev-vdW-DF2": 0.0, "RPBE": 0.0, "r²SCAN+rVV10 in VASP": 0.0}, "highest_filled_and_lowest_empty_level_from_the_upper_vacuum_eV": {"r²SCAN+rVV10": [-5.45, -4.29], "HSE06+rVV10": [-5.56, -4.05]}}, "top_of_the_path": {"height_A": -1.74, "nearest_neighbours_A": {"S": [2.36], "Pt": [2.71, 2.71, 2.93]}, "guest_hirshfeld_moment_muB": 0.01, "guest_bader_charge_e": 0.75, "sheet_bonds_opened": ["Pt–S from 2.39 to 3.69 Å", "Pt–S from 2.39 to 4.71 Å", "Pt–S from 2.39 to 4.49 Å"], "largest_move_of_a_sheet_atom_A": 2.47, "cell_moment_muB": {"r²SCAN+rVV10": 0.0, "HSE06+rVV10": 0.0, "rev-vdW-DF2": 0.0, "RPBE": 0.0, "r²SCAN+rVV10 in VASP": 0.0}, "highest_filled_and_lowest_empty_level_from_the_upper_vacuum_eV": {"r²SCAN+rVV10": [-5.99, -5.67], "HSE06+rVV10": [-6.26, -5.65]}, "energy_of_bending_the_sheet_alone_eV": 5.65}, "path": {"about": "From above to below, in r²SCAN+rVV10, without the finer mesh. Energies count from the landing from above, and the images' include the smearing's entropy.", "steps": [{"minimum_eV": 0.0, "height_A": 3.22, "nearest_neighbours_A": {"S": [2.86, 2.86, 2.86]}}, {"hop": "not climbed, as it looked far lower than the highest"}, {"minimum_eV": 0.17, "height_A": 2.01, "nearest_neighbours_A": {"S": [2.45, 2.45, 2.46], "Pt": [2.77]}}, {"hop": "climbed", "top_eV": 2.84, "images_height_A": [2.01, 1.57, 1.56, 0.67, 0.01, -0.79, -1.32, -1.72], "images_eV": [0.17, 0.84, 2.4, 2.59, 2.74, 2.84, 2.73, 2.6], "images_cell_moment_muB": [0.0, 0.0, 0.0, 2.0, 2.0, 2.0, 2.0, 2.0]}, {"minimum_eV": 2.6, "height_A": -1.72, "nearest_neighbours_A": {"S": [2.42], "Pt": [2.7, 2.7, 2.8]}}, {"hop": "climbed", "top_eV": 2.94, "images_height_A": [-1.72, -1.74, -1.94, -2.1, -2.38, -3.0, -3.52, -3.58, -3.22], "images_eV": [2.6, 2.94, 1.82, 1.65, 0.98, 0.6, 0.17, 0.18, 0.0], "images_cell_moment_muB": [2.0, 0.0, 0.0, 0.0, 0.0, 0.0, 0.0, 0.0, 0.0]}, {"minimum_eV": 0.0, "height_A": -3.22, "nearest_neighbours_A": {"S": [2.86, 2.86, 2.86]}}], "higher_paths_tops_eV": [3.17, 3.87]}, "structures": {"about": "Cartesian positions in Å, from r²SCAN+rVV10, of the guest and of 24 of the sheet's atoms about its way.", "cell": [[14.094, 0.0, 0.0], [-7.047, 12.206, 0.0], [0.0, 0.0, 16.0]], "empty": ["Pt -0.88 1.53 0.00", "S 0.88 0.51 1.25", "S -0.88 -0.51 -1.25", "S -0.88 3.56 1.25", "S -2.64 2.54 -1.25", "Pt 2.64 -4.58 0.00", "Pt 0.88 -1.53 0.00", "S 2.64 -2.54 1.25", "S 0.88 -3.56 -1.25", "Pt 2.64 1.53 0.00", "S 4.40 0.51 1.25", "S 2.64 -0.51 -1.25", "Pt 0.88 4.58 0.00", "S 2.64 3.56 1.25", "S 0.88 2.54 -1.25", "Pt 4.40 -1.53 0.00", "S 4.40 -3.56 -1.25", "S 6.17 -0.51 -1.25", "S 4.40 2.54 -1.25", "S -2.64 0.51 1.25", "Pt -0.88 -4.58 0.00", "Pt -2.64 -1.53 0.00", "S -0.88 -2.54 1.25", "S -2.64 -3.56 -1.25"], "landing_from_above": ["Cd -0.88 -0.51 3.27", "Pt -0.88 1.53 0.04", "S 0.91 0.52 1.29", "S -0.88 -0.51 -1.20", "S -0.88 3.57 1.27", "S -2.62 2.53 -1.24", "Pt 2.64 -4.58 0.00", "Pt 0.88 -1.53 0.04", "S 2.65 -2.55 1.27", "S 0.89 -3.53 -1.24", "Pt 2.65 1.53 -0.03", "S 4.41 0.52 1.23", "S 2.62 -0.53 -1.24", "Pt 0.88 4.58 0.00", "S 2.65 3.56 1.23", "S 0.86 2.53 -1.24", "Pt 4.40 -1.53 0.00", "S 4.41 -3.56 -1.25", "S 6.17 -0.52 -1.25", "S 4.44 2.57 -1.29", "S -2.67 0.52 1.29", "Pt -0.88 -4.59 -0.03", "Pt -2.64 -1.53 0.04", "S -0.88 -2.57 1.29", "S -2.65 -3.53 -1.24"], "top_of_the_path": ["Cd 2.53 -0.85 -1.75", "Pt -0.87 1.46 0.15", "S 0.66 0.33 1.52", "S -0.83 -0.57 -1.09", "S -0.85 3.53 1.33", "S -2.65 2.49 -1.12", "Pt 2.66 -4.62 0.16", "Pt 0.87 -1.60 0.25", "S 2.68 -2.57 1.40", "S 0.92 -3.58 -1.09", "Pt 2.68 1.99 -1.08", "S 4.18 0.59 0.85", "S 2.74 0.99 -3.21", "Pt 0.84 4.55 -0.02", "S 2.64 3.32 0.92", "S 0.52 2.63 -1.39", "Pt 4.38 -1.57 0.08", "S 4.39 -3.63 -1.12", "S 6.16 -0.59 -1.22", "S 4.81 2.69 -1.50", "S -2.64 0.43 1.40", "Pt -0.88 -4.61 0.12", "Pt -2.64 -1.58 0.12", "S -0.96 -2.62 1.42", "S -2.62 -3.59 -1.16"]}, "notes_on_the_results": {"doubts": ["The finer k-mesh moved r²SCAN+rVV10's binding energy from 0.55 to 0.31 eV, so it probably depends on the cell's size too."]}, "run_times": ["relaxation with r²SCAN+rVV10 in our DFT code (3 atoms): 8 s on 8 vCPUs (AMD EPYC).", "starting structures, relaxed by the learned potential PET-MAD-S 1.6 (48 atoms): 29 s on 4 vCPUs (AMD EPYC).", "r²SCAN+rVV10 relaxations in our DFT code, with searches for lower electronic states, 12 runs (48 to 49 atoms): 41 to 442 s each on 16 vCPUs (AMD EPYC, Intel Xeon).", "a search for resting places and paths, by the learned potential PET-MAD-S 1.6 (49 atoms): 1,008 s on 8 vCPUs (AMD EPYC).", "r²SCAN+rVV10 climbing elastic band in our DFT code, with a search for lower electronic states at its top, 5 runs (49 atoms): 814 to 1,338 s each on 16 vCPUs (AMD EPYC, Intel Xeon).", "single points in our DFT code, with searches for lower electronic states, by r²SCAN+rVV10, rev-vdW-DF2, RPBE, 4 runs (1 to 49 atoms): 96 to 581 s each on 16 vCPUs (AMD EPYC, Intel Xeon).", "HSE06+rVV10 single point in our DFT code, started from r²SCAN+rVV10's, with searches for lower electronic states, 4 runs (1 to 49 atoms): 15 to 34 s each on one H100.", "single points in our DFT code, with searches for lower electronic states, by r²SCAN+rVV10 (48 atoms): 254 s on 16 vCPUs (AMD EPYC).", "r²SCAN+rVV10 relaxation of the solid metal in our DFT code (2 atoms): 46 s on 8 vCPUs (Intel Xeon)."]}